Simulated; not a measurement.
{"formula": "Ca3Bi2", "space_group": "R-3c", "property": "effective masses", "method": {"name": "r²SCAN+rVV10 without spin–orbit coupling or phonons, as the bare bands' conductivity masses, averaged over each edge's carriers at 300 K", "program": "The DFT code and BoltzTraP2 26.3.1", "known_error": "Without spin–orbit coupling, masses in compounds of Tl, Pb, Bi, Po or At can be far off, and in our tests on two lead chalcogenides were about four times the measured ones or more."}, "notes": ["A carrier's mass is the harmonic mean over directions.", "The distance to the next band is the least at one k-point, among the states within 0.1 eV of the edge.", "Spin–orbit coupling on its heavy atoms can change the masses markedly.", "The remaining notes are on the crystal's structure and ground state.", "Without spin–orbit coupling, the gap in r²SCAN+rVV10 of a compound of Pb, Bi or Po can be far wider than the real one, as it is in PbTe and Bi₂Te₃.", "With spin–orbit coupling a gap in r²SCAN+rVV10 is usually too narrow, so it needn't be nearer the real one than the gap without."], "caution": "The crystal's structure or ground state is in some doubt; see the notes after the results.", "structure": {"cell": {"a": 8.162, "c": 20.011}, "sites": [["Ca", "18e", 0.2815, 0, 0.25], ["Bi", "12c", 0, 0, 0.1361]], "relaxed_in": "r²SCAN+rVV10", "starting_structure": "a calculated one from the Alexandria database"}, "values": {"electron_mass_mₑ": 0.18, "electron_masses_by_direction_mₑ": {"in the ab plane": 0.22, "along c": 0.13}, "electron_density_of_states_mass_mₑ": 0.17, "effective_density_of_conduction_states_at_300_K_per_cm3": 1.8e+18, "conduction_bottom_at": "Γ", "distance_to_the_next_conduction_band_eV": 0.63, "hole_mass_mₑ": 0.71, "hole_masses_by_direction_mₑ": {"in the ab plane": 7.5, "along c": 0.25}, "hole_density_of_states_mass_mₑ": 2.0, "effective_density_of_valence_states_at_300_K_per_cm3": 7.4e+19, "valence_top_at": "Γ", "distance_to_the_next_valence_band_eV": 0.18}, "ground_state": {"method": "r²SCAN+rVV10", "program": "dft", "energy_above_hull_meV_per_atom": 103, "magnetic_order": "none"}, "notes_on_the_results": {"notes": ["The remaining notes are on the crystal's structure and ground state.", "The crystal lies 103 meV per atom above another structure of this formula, one from our own calculations in space group Pnma."]}, "run_times": {"this_property": ["r²SCAN+rVV10 single point with band energies (10 atoms, 3×3×3 k-mesh, bands at 19 k-points): 14 s on 4 vCPUs (Intel Xeon).", "r²SCAN+rVV10 single point with band energies, 5 runs (10 atoms, 3×3×3 k-mesh): from 14 s (bands at 125 k-points) to 33 s (bands at 320 k-points) on 16 vCPUs, summing to 1.9 min.", "BoltzTraP2, band interpolation and Boltzmann transport (10 atoms, 5 bands, 639 irreducible k-points): 9 s on 4 vCPUs (Intel Xeon).", "Together these used 31 vCPU-minutes."]}}